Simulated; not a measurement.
{"formula": "C18H14N4O3", "space_group": "P-1", "property": "electric field gradients and quadrupole couplings", "method": {"name": "r²SCAN+rVV10", "program": "dft", "known_error": "In our tests on 74 crystals, 83 quadrupole couplings of various elements lay typically 10% from the measured ones, and within 25% four times in five, though small ones can be far off."}, "notes": ["The gradients are for atoms at rest. Vzz is the tensor's principal value of largest size. A coupling is the size of eQVzz/h, for the isotope's tabulated quadrupole moment Q (Stone, IAEA, INDC(NDS)-0833, 2021). A site's number counts its element's sites in the structure's order.", "Our tests had no ²H, and no ¹⁴N in a molecule. Where water or a CH₃, NH₃ or NH₄ group turns, a measured coupling is an average, and can be far smaller.", "The remaining notes are on the crystal's structure and ground state.", "In a crystal of molecules, the gap in r²SCAN+rVV10 was typically 35 to 45% narrower than by G₀W₀ in our tests."], "caution": "Some of these results are doubtful; see the notes after them.", "structure": {"cell": {"a": 5.436, "b": 12.215, "c": 12.503, "alpha": 69.22, "beta": 87.63, "gamma": 77.28}, "sites": [["C", "2i", -0.007, 0.0507, 0.1467], ["C", "2i", 0.001, 0.8123, 0.2291], ["C", "2i", 0.0163, 0.5823, 0.7191], ["C", "2i", 0.0549, 0.3927, 0.3947], ["C", "2i", 0.1031, 0.49, 0.1929], ["C", "2i", 0.1667, -0.0013, 0.8965], ["C", "2i", 0.1686, 0.8539, 0.2769], ["C", "2i", 0.1689, 0.9763, 0.2355], ["C", "2i", 0.2475, 0.441, 0.4188], ["C", "2i", 0.2946, 0.5395, 0.216], ["C", "2i", 0.2997, 0.0052, 0.5923], ["C", "2i", 0.3119, 0.1479, 0.2602], ["C", "2i", 0.3413, 0.0246, 0.2849], ["C", "2i", 0.3527, 0.6351, 0.0077], ["C", "2i", 0.366, 0.513, 0.3305], ["C", "2i", 0.4076, 0.6227, 0.1229], ["C", "2i", 0.4571, 0.0508, 0.6398], ["C", "2i", 0.4732, 0.1911, 0.3086], ["H", "2i", -0.0036, 0.7178, 0.2611], ["H", "2i", 0.0205, 0.8535, 0.89], ["H", "2i", 0.0436, 0.5091, 0.1051], ["H", "2i", 0.1495, 0.7227, 0.5454], ["H", "2i", 0.1633, 0.6202, 0.7387], ["H", "2i", 0.1411, 0.0584, 0.5334], ["H", "2i", 0.1607, 0.2133, 0.2037], ["H", "2i", 0.3029, 0.9419, 0.9657], ["H", "2i", 0.293, 0.7901, 0.3471], ["H", "2i", 0.2904, 0.1855, 0.9165], ["H", "2i", 0.3016, 0.4206, 0.5074], ["H", "2i", 0.417, 0.1473, 0.6166], ["H", "2i", 0.4601, 0.2852, 0.2922], ["H", "2i", 0.5161, 0.5499, 0.3488], ["O", "2i", 0.0544, 0.6777, 0.5169], ["O", "2i", 0.1875, 0.8448, 0.5692], ["O", "2i", 0.3683, 0.2371, 0.9499], ["N", "2i", 0.1625, 0.1164, 0.8573], ["N", "2i", 0.2993, 0.6461, 0.9153], ["N", "2i", 0.336, 0.8849, 0.6177], ["N", "2i", 0.458, 0.3113, 0.8558]], "relaxed_in": "r²SCAN+rVV10", "starting_structure": "a measured one from the Crystallography Open Database"}, "values": {"sites": {"C1": {"Vzz_1e21_V_per_m2": 2.8, "asymmetry": 0.12}, "C2": {"Vzz_1e21_V_per_m2": 3.17, "asymmetry": 0.69}, "C3": {"Vzz_1e21_V_per_m2": 2.15, "asymmetry": 0.21}, "C4": {"Vzz_1e21_V_per_m2": -3.56, "asymmetry": 0.2}, "C5": {"Vzz_1e21_V_per_m2": 2.94, "asymmetry": 0.15}, "C6": {"Vzz_1e21_V_per_m2": 3.06, "asymmetry": 0.71}, "C7": {"Vzz_1e21_V_per_m2": 2.83, "asymmetry": 0.1}, "C8": {"Vzz_1e21_V_per_m2": 3.38, "asymmetry": 0.33}, "C9": {"Vzz_1e21_V_per_m2": 2.13, "asymmetry": 0.31}, "C10": {"Vzz_1e21_V_per_m2": -1.66, "asymmetry": 0.83}, "C11": {"Vzz_1e21_V_per_m2": -3.17, "asymmetry": 0.15}, "C12": {"Vzz_1e21_V_per_m2": 3.08, "asymmetry": 0.12}, "C13": {"Vzz_1e21_V_per_m2": 2.51, "asymmetry": 0.35}, "C14": {"Vzz_1e21_V_per_m2": -3.65, "asymmetry": 0.03}, "C15": {"Vzz_1e21_V_per_m2": 2.9, "asymmetry": 0.13}, "C16": {"Vzz_1e21_V_per_m2": -1.63, "asymmetry": 0.65}, "C17": {"Vzz_1e21_V_per_m2": 2.94, "asymmetry": 0.04}, "C18": {"Vzz_1e21_V_per_m2": -2.9, "asymmetry": 0.14}, "H1": {"Vzz_1e21_V_per_m2": 2.78, "asymmetry": 0.07, "isotope": "2H", "quadrupole_coupling_size_MHz": 0.192, "highest_NQR_line_MHz": 0.147}, "H2": {"Vzz_1e21_V_per_m2": 2.86, "asymmetry": 0.08, "isotope": "2H", "quadrupole_coupling_size_MHz": 0.198, "highest_NQR_line_MHz": 0.152}, "H3": {"Vzz_1e21_V_per_m2": 2.85, "asymmetry": 0.07, "isotope": "2H", "quadrupole_coupling_size_MHz": 0.197, "highest_NQR_line_MHz": 0.151}, "H4": {"Vzz_1e21_V_per_m2": 3.09, "asymmetry": 0.15, "isotope": "2H", "quadrupole_coupling_size_MHz": 0.214, "highest_NQR_line_MHz": 0.168}, "H5": {"Vzz_1e21_V_per_m2": 2.85, "asymmetry": 0.07, "isotope": "2H", "quadrupole_coupling_size_MHz": 0.197, "highest_NQR_line_MHz": 0.151}, "H6": {"Vzz_1e21_V_per_m2": 2.58, "asymmetry": 0.09, "isotope": "2H", "quadrupole_coupling_size_MHz": 0.178, "highest_NQR_line_MHz": 0.138}, "H7": {"Vzz_1e21_V_per_m2": 2.83, "asymmetry": 0.08, "isotope": "2H", "quadrupole_coupling_size_MHz": 0.196, "highest_NQR_line_MHz": 0.151}, "H8": {"Vzz_1e21_V_per_m2": 2.76, "asymmetry": 0.08, "isotope": "2H", "quadrupole_coupling_size_MHz": 0.191, "highest_NQR_line_MHz": 0.147}, "H9": {"Vzz_1e21_V_per_m2": 2.93, "asymmetry": 0.07, "isotope": "2H", "quadrupole_coupling_size_MHz": 0.203, "highest_NQR_line_MHz": 0.156}, "H10": {"Vzz_1e21_V_per_m2": 1.66, "asymmetry": 0.29, "isotope": "2H", "quadrupole_coupling_size_MHz": 0.115, "highest_NQR_line_MHz": 0.095}, "H11": {"Vzz_1e21_V_per_m2": 2.94, "asymmetry": 0.07, "isotope": "2H", "quadrupole_coupling_size_MHz": 0.203, "highest_NQR_line_MHz": 0.156}, "H12": {"Vzz_1e21_V_per_m2": 2.89, "asymmetry": 0.07, "isotope": "2H", "quadrupole_coupling_size_MHz": 0.2, "highest_NQR_line_MHz": 0.153}, "H13": {"Vzz_1e21_V_per_m2": 2.86, "asymmetry": 0.09, "isotope": "2H", "quadrupole_coupling_size_MHz": 0.197, "highest_NQR_line_MHz": 0.153}, "H14": {"Vzz_1e21_V_per_m2": 2.91, "asymmetry": 0.05, "isotope": "2H", "quadrupole_coupling_size_MHz": 0.201, "highest_NQR_line_MHz": 0.153}, "O1": {"Vzz_1e21_V_per_m2": 14.5, "asymmetry": 0.65, "isotope": "17O", "quadrupole_coupling_size_MHz": 8.96, "highest_NQR_line_MHz": 2.51}, "O2": {"Vzz_1e21_V_per_m2": 25.6, "asymmetry": 0.4, "isotope": "17O", "quadrupole_coupling_size_MHz": 15.8, "highest_NQR_line_MHz": 4.61}, "O3": {"Vzz_1e21_V_per_m2": 19.8, "asymmetry": 0.32, "isotope": "17O", "quadrupole_coupling_size_MHz": 12.2, "highest_NQR_line_MHz": 3.6}, "N1": {"Vzz_1e21_V_per_m2": -7.78, "asymmetry": 0.2, "Vzz_axis": "at 59° to its shortest bond (to C)", "isotope": "14N", "quadrupole_coupling_size_MHz": 3.84, "highest_NQR_line_MHz": 3.07}, "N2": {"Vzz_1e21_V_per_m2": -8.28, "asymmetry": 0.03, "Vzz_axis": "towards a neighbouring C", "isotope": "14N", "quadrupole_coupling_size_MHz": 4.09, "highest_NQR_line_MHz": 3.1}, "N3": {"Vzz_1e21_V_per_m2": 3.84, "asymmetry": 0.04, "Vzz_axis": "towards a neighbouring O", "isotope": "14N", "quadrupole_coupling_size_MHz": 1.9, "highest_NQR_line_MHz": 1.44}, "N4": {"Vzz_1e21_V_per_m2": -11.4, "asymmetry": 0.37, "Vzz_axis": "at 40° to its shortest bond (to C)", "isotope": "14N", "quadrupole_coupling_size_MHz": 5.65, "highest_NQR_line_MHz": 4.75}}}, "ground_state": {"method": "r²SCAN+rVV10", "program": "dft", "energy_above_hull_meV_per_atom": 328, "magnetic_order": "none"}, "notes_on_the_results": {"notes": ["By Löwdin's projections, N1's p orbital along the axis of Vzz holds 1.54 electrons, and the two across it 1.18 each on average; N2's p orbital along the axis of Vzz holds 1.49 electrons, and the two across it 1.11 each on average; N4's p orbital along the axis of Vzz holds 1.53 electrons, and the two across it 1.02 each on average. These counts move charge from anions to cations, so they compare only between sites with like neighbours, and to about 0.03 electron. In our tests such counts followed large changes of a gradient, but not always those of about 10%.", "Where the asymmetry is near 1, Vzz's sign and axis say little."]}, "run_times": {"this_property": ["r²SCAN+rVV10 single point with electric field gradients (78 atoms, 60 k-points): 21 s on 16 vCPUs (AMD EPYC).", "r²SCAN+rVV10 single point (78 atoms, 60 k-points): 66 s on 16 vCPUs (Intel Xeon).", "Together these used 23 vCPU-minutes."]}}